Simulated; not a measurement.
{"formula": "K3DyAs2S8", "space_group": "C2/c", "property": "relaxed structure and formation energy", "method": {"name": "r²SCAN+rVV10", "program": "our DFT code", "known_error": "On compounds with a large volume per atom in our tests, it missed measured formation enthalpies by 0.06 eV per atom and volumes by 1.7% on average. Its competing phases and elements may have used any of our builds. Put on one zero, their energies agreed within 0.13 meV per atom in nine of ten, but about one magnetic run in fifty ended in another state."}, "notes": ["A learned potential took the relaxation's first steps, and DFT finished it. No distortion of lower symmetry was looked for, except any that an order of spins or orbitals brings, so the crystal may be unstable against one.", "The hull is built from a list of measured and predicted phases of these elements, in the same method. Most of those were relaxed by a learned potential and then loosely by DFT, which in a few left the potential's cell as it was.", "A label such as K1 counts that element's sites, in the structure's order.", "Our list of phases has no other structure of this formula, so none was compared.", "Dy is calculated as trivalent, with its 4f electrons held in the core, so their moment and levels are left out. Its PAW file is pslibrary's, regenerated with an added f projector that was set by agreement with VASP.", "Holding 4f in the core leaves false steps in formation energy from one lanthanide to the next. The energy above the hull mostly cancels these steps. A frozen 4f shell overstates the lanthanides' contraction. In our r²SCAN tests against measured cells, insulators' volumes were typically 2% too large with Pr or Nd and 1 to 2% too small with Dy to Tm, against 0.5% too large with Y, La or Lu.", "The gap in r²SCAN+rVV10 is usually too narrow, but the 4f levels that are left out, above all Pr's and Tb's, can really lie inside a wide gap, and make the real one narrower still."], "values": {"formation_energy_eV_per_atom": -1.083, "energy_above_hull_meV_per_atom": 0, "band_gap_eV": 2.01, "gap_is_direct": false, "least_direct_gap_eV": 2.12, "density_g_per_cm3": 3.06, "volume_Å3_per_atom": 26.62, "magnetic_order_without_4f_moments": "none", "dimensions_of_bonding": 3, "is_polar": false, "nearest_neighbours_Å": {"As–S": 2.13, "Dy–S": 2.76, "K–S": 3.12}, "neighbours": {"K1": "8 S (4 at 3.12 to 3.19 and 4 at 3.69 to 3.72 Å)", "K2 and K3": "8 S at 3.16 to 3.46 Å", "Dy": "8 S at 2.76 to 3.06 Å", "As": "4 S (1 at 2.13 and 3 at 2.18 Å) [AsS₄ tetrahedron, angles 105 to 114°]", "S1 and S2": "1 As at 2.18 Å, 1 Dy at 2.76 to 2.80 Å and 3 K at 3.21 to 3.69 Å", "S3": "1 As at 2.18 Å, 2 Dy at 3.01 and 3.06 Å and 2 K at 3.36 and 3.72 Å", "S4": "1 As at 2.13 Å and 4 K at 3.12 to 3.25 Å"}, "shortest_distances_of_other_pairs_Å": {"K–As": 3.74}, "lowest_mixture_of_other_formulas": [{"formula": "KAsS3", "space_group": "P2_1", "share_of_atoms": 0.714, "formation_energy_eV_per_atom": -0.628, "structure_is_from": "Alexandria"}, {"formula": "KDyS2", "space_group": "R-3m", "share_of_atoms": 0.286, "formation_energy_eV_per_atom": -2.206, "structure_is_from": "the Materials Project"}], "energy_above_that_mixture_meV_per_atom": -4}, "structure": {"cell": {"a": 10.313, "b": 18.511, "c": 8.742, "beta": 116.7}, "sites": [["K", "4a", 0, 0, 0], ["K", "4e", 0, 0.236, 0.25], ["K", "4e", 0, 0.4938, 0.25], ["Dy", "4e", 0, 0.7436, 0.25], ["As", "8f", 0.2193, 0.3778, 0.1012], ["S", "8f", 0.0129, 0.3559, 0.5219], ["S", "8f", 0.1793, 0.176, 0.6512], ["S", "8f", 0.2004, 0.1732, 0.064], ["S", "8f", 0.2464, 0.0085, 0.8741]], "relaxed_in": "r²SCAN+rVV10", "before_relaxation": {"source": "a calculated one from the Materials Project", "space_group": "C2/c", "cell": {"a": 10.586, "b": 18.958, "c": 9.022, "beta": 117.61}, "sites": [["K", "4a", 0, 0, 0], ["K", "4e", 0, 0.2384, 0.25], ["K", "4e", 0, 0.4955, 0.25], ["Dy", "4e", 0, 0.7434, 0.25], ["As", "8f", 0.2202, 0.3771, 0.1005], ["S", "8f", 0.0103, 0.3545, 0.5241], ["S", "8f", 0.1762, 0.1769, 0.6559], ["S", "8f", 0.2019, 0.1736, 0.061], ["S", "8f", 0.2472, 0.0104, 0.8741]]}}, "notes_on_the_results": {"notes": ["Through its 8 S, Dy shares edges with 2 Dy and 4 As. Through its 4 S, As shares edges with 2 Dy. That count leaves out K.", "The formation energy is relative to bcc K, hcp Dy (taken without spin, though weak 5d moments would lower that metal by about 20 meV per atom in r²SCAN with 4f frozen), grey As and orthorhombic S₈.", "The relaxed crystal is itself among the listed phases, one from the Materials Project, and the Materials Project or the COD lists a sample in its space group.", "No moments survive from a start with parallel spins.", "The band gap is indirect, from the zone-boundary point k = (0, 1, 0) to Γ. The least direct gap lies at the zone-boundary point k = (0, 1, 0). Here k is in the reciprocal axes of the conventional cell."]}, "run_times": {"relaxation_and_ground_state": ["The learned potential PET-OMat, first guess at the structure, which DFT may not use (28 atoms): 19 s on 4 vCPUs (AMD EPYC).", "Our DFT code, r²SCAN+rVV10 single point, 2 runs (28 atoms): 16 s (16 k-points, spin-polarised) and 16 s (48 k-points) on 16 vCPUs (AMD EPYC).", "Our DFT code, r²SCAN+rVV10 relaxation (28 atoms, 16 k-points, 7 steps): 21 s on 16 vCPUs (AMD EPYC).", "Our DFT code, r²SCAN+rVV10 single point with band energies, 2 runs (28 atoms, 16 k-points): 13 s (bands at 10 k-points) and 20 s (bands at 44 k-points) on 16 vCPUs (AMD EPYC).", "Together these used 24 vCPU-minutes."]}}